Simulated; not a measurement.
{"series": "Core levels of the products of the adsorption of fluorinating gases on Si(111), with one H on each top Si atom", "what_changes": "the gas", "about": "These values are gathered from the members' own records, and the series may have further members that aren't given here. A pair of members is compared in the methods that have both. The methods disagree on it if two put it in opposite orders, each by more than any stated margin, and it's otherwise too close to tell if one is within that margin. Signs are counted likewise. A percentage is null where the mean size is within the margin. Agreement between methods doesn't show that they're right.", "quantities": [{"quantity": "F 1s binding energy from the clean face's vacuum level, in eV", "methods_and_checks": ["Plane-wave PAW DFT in VASP 6.6.1, as the difference of total energies with and without a core hole, corrected on a surface for the hole's periodic images. Each functional takes the same structure, which r²SCAN+rVV10 in our DFT code relaxed, mostly from a learned potential's proposal. Each element's binding energies are tied to one measured line, so the functionals' agreement on their size shows little, and it's their changes between members that test them. The runs have a frozen core, and on our test molecules r²SCAN's 2p shifts of Al, Si, P and S were on average 6 to 7% larger than all-electron PySCF's, by up to 0.6 eV, and some metals' were off by as large a share or more. A small shift whose initial- and final-state parts nearly cancel can be off by a larger one. A member with unlike atoms of an element gives the sort that its note names. Unless the quantity names an element, that atom can be of another element from one member to the next, as the one that binds comes first. Outside metals each face has its own zero, its vacuum level, so a change of binding energy between faces includes that of their potentials, and spectra wouldn't show it as it stands. Members can differ in their site and coverage, and their own records have the known errors."], "members": [{"member": "F2", "note": "1s of F, bonded to Si of the surface", "r²SCAN": 690.23, "HSE06": 690.12, "PBEsol": 690.19}, {"member": "NF3", "note": "1s of F, bonded to Si of the surface", "r²SCAN": 690.42, "HSE06": 690.32, "PBEsol": 690.33}, {"member": "ClF3", "note": "1s of F, bonded to Si of the surface", "r²SCAN": 690.12, "HSE06": 690.01, "PBEsol": 690.06}, {"member": "XeF2", "note": "1s of F, bonded to Si of the surface; its sort is unchecked against measurements", "r²SCAN": 690.72, "HSE06": 690.61, "PBEsol": 690.65}], "agreement": {"margin": 0.1, "all methods": {"on_each_member's_sign": {"agree": 4, "disagree": 0}, "on_each_pair's_order": {"agree": 6, "disagree": 0}}, "HSE06 against r²SCAN": {"on_each_member's_sign": {"agree": 4, "disagree": 0}, "on_each_pair's_order": {"agree": 6, "disagree": 0}, "mean_difference": -0.107, "mean_absolute_difference_as_percent_of_the_mean_size": 0.0, "mean_absolute_difference_in_changes_between_members_as_percent_of_their_mean_size": 1.5}, "PBEsol against r²SCAN": {"on_each_member's_sign": {"agree": 4, "disagree": 0}, "on_each_pair's_order": {"agree": 6, "disagree": 0}, "mean_difference": -0.065, "mean_absolute_difference_as_percent_of_the_mean_size": 0.0, "mean_absolute_difference_in_changes_between_members_as_percent_of_their_mean_size": 8.0}}}, {"quantity": "shift of the named atom's line from the free molecule's, in eV", "methods_and_checks": ["Plane-wave PAW DFT in VASP 6.6.1, as the difference of total energies with and without a core hole, corrected on a surface for the hole's periodic images. Each functional takes the same structure, which r²SCAN+rVV10 in our DFT code relaxed, mostly from a learned potential's proposal. Each element's binding energies are tied to one measured line, so the functionals' agreement on their size shows little, and it's their changes between members that test them. The runs have a frozen core, and on our test molecules r²SCAN's 2p shifts of Al, Si, P and S were on average 6 to 7% larger than all-electron PySCF's, by up to 0.6 eV, and some metals' were off by as large a share or more. A small shift whose initial- and final-state parts nearly cancel can be off by a larger one. A member with unlike atoms of an element gives the sort that its note names. Unless the quantity names an element, that atom can be of another element from one member to the next, as the one that binds comes first. Outside metals each face has its own zero, its vacuum level, so a change of binding energy between faces includes that of their potentials, and spectra wouldn't show it as it stands. Members can differ in their site and coverage, and their own records have the known errors."], "members": [{"member": "F2", "note": "1s of F, bonded to Si of the surface; counted from free F2's F bonded to F", "r²SCAN": -6.51, "HSE06": -6.62, "PBEsol": -6.66}, {"member": "NF3", "note": "1s of F, bonded to Si of the surface; counted from free NF3's F bonded to N", "r²SCAN": -4.37, "HSE06": -4.53, "PBEsol": -4.44}, {"member": "ClF3", "note": "1s of F, bonded to Si of the surface; counted from free ClF3's F bonded to Cl (the mean of 3 such atoms, at 693.16 eV in r²SCAN, which lie from 692.35 to 694.77)", "r²SCAN": -3.04, "HSE06": -3.1, "PBEsol": -3.12}, {"member": "XeF2", "note": "1s of F, bonded to Si of the surface; counted from free XeF2's F bonded to Xe; its sort is unchecked against measurements", "r²SCAN": -0.63, "HSE06": -0.61, "PBEsol": -0.82}], "agreement": {"margin": 0.1, "all methods": {"on_each_member's_sign": {"agree": 4, "disagree": 0}, "on_each_pair's_order": {"agree": 6, "disagree": 0}}, "HSE06 against r²SCAN": {"on_each_member's_sign": {"agree": 4, "disagree": 0}, "on_each_pair's_order": {"agree": 6, "disagree": 0}, "mean_difference": -0.0775, "mean_absolute_difference_as_percent_of_the_mean_size": 2.4, "mean_absolute_difference_in_changes_between_members_as_percent_of_their_mean_size": 3.1}, "PBEsol against r²SCAN": {"on_each_member's_sign": {"agree": 4, "disagree": 0}, "on_each_pair's_order": {"agree": 6, "disagree": 0}, "mean_difference": -0.123, "mean_absolute_difference_as_percent_of_the_mean_size": 3.4, "mean_absolute_difference_in_changes_between_members_as_percent_of_their_mean_size": 2.3}}}, {"quantity": "shift from the substrate's own line, of a surface atom that the species has changed, in eV", "methods_and_checks": ["Plane-wave PAW DFT in VASP 6.6.1, as the difference of total energies with and without a core hole, corrected on a surface for the hole's periodic images. Each functional takes the same structure, which r²SCAN+rVV10 in our DFT code relaxed, mostly from a learned potential's proposal. Each element's binding energies are tied to one measured line, so the functionals' agreement on their size shows little, and it's their changes between members that test them. The runs have a frozen core, and on our test molecules r²SCAN's 2p shifts of Al, Si, P and S were on average 6 to 7% larger than all-electron PySCF's, by up to 0.6 eV, and some metals' were off by as large a share or more. A small shift whose initial- and final-state parts nearly cancel can be off by a larger one. A member with unlike atoms of an element gives the sort that its note names. Unless the quantity names an element, that atom can be of another element from one member to the next, as the one that binds comes first. Outside metals each face has its own zero, its vacuum level, so a change of binding energy between faces includes that of their potentials, and spectra wouldn't show it as it stands. Members can differ in their site and coverage, and their own records have the known errors."], "members": [{"member": "F2", "note": "2p3/2 of surface Si bonded to 2 Si, and to 2 F of the species", "r²SCAN": 2.16, "HSE06": 2.16, "PBEsol": 1.93}, {"member": "NF3", "note": "2p3/2 of surface Si bonded to 2 Si, and to F and N of the species", "r²SCAN": 1.74, "HSE06": 1.78, "PBEsol": 1.53}, {"member": "ClF3", "note": "2p3/2 of surface Si bonded to 3 Si, and to F of the species", "r²SCAN": 1.06, "HSE06": 1.07, "PBEsol": 0.95}, {"member": "XeF2", "note": "2p3/2 of surface Si bonded to 3 Si, and to F of the species; its sort is unchecked against measurements", "r²SCAN": 1.22, "HSE06": 1.23, "PBEsol": 1.1}], "agreement": {"margin": 0.1, "all methods": {"on_each_member's_sign": {"agree": 4, "disagree": 0}, "on_each_pair's_order": {"agree": 6, "disagree": 0}}, "HSE06 against r²SCAN": {"on_each_member's_sign": {"agree": 4, "disagree": 0}, "on_each_pair's_order": {"agree": 6, "disagree": 0}, "mean_difference": 0.015, "mean_absolute_difference_as_percent_of_the_mean_size": 1.0, "mean_absolute_difference_in_changes_between_members_as_percent_of_their_mean_size": 3.1}, "PBEsol against r²SCAN": {"on_each_member's_sign": {"agree": 4, "disagree": 0}, "on_each_pair's_order": {"agree": 6, "disagree": 0}, "mean_difference": -0.168, "mean_absolute_difference_as_percent_of_the_mean_size": 10.8, "mean_absolute_difference_in_changes_between_members_as_percent_of_their_mean_size": 11.8}}}]}